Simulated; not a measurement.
{"formula": "Mn2PdZn9", "space_group": "C2/m", "property": "plasma frequency and Fermi velocity", "method": {"name": "r²SCAN", "program": "The DFT code and BoltzTraP2 26.3.1", "known_error": "In our tests on 28 metals, its plasma frequencies missed the measured ones by 13% in the median and were mostly too high, most of all in the magnets Fe and FeSn, at 1.7 and 2.6 times the measured."}, "notes": ["BoltzTraP2 interpolated the bands from 2378 irreducible k-points. The sums over the Fermi surface are at 300 K, without spin–orbit coupling. The plasma frequency is Drude's, unscreened. All electrons are taken to have one mean free path λ, which isn't calculated. Correlations that make electrons heavier are left out.", "These are the figures of the magnetic order that is given, and can change much with that order.", "The remaining notes are on the crystal's structure and ground state.", "r²SCAN can give a metal moments that are too large, or that the real one lacks, and can choose the wrong order."], "values": {"plasma_frequency_eV": 4.56, "rms_fermi_velocity_1e5_m_per_s": 5.55, "resistivity_times_mean_free_path_1e-16_ohm_m2": 14.1, "lowest_plasma_frequency_eV": 3.46, "highest_plasma_frequency_eV": 5.51, "resistivity_times_mean_free_path_along_best_axis_1e-16_ohm_m2": 9.96, "resistivity_times_mean_free_path_along_worst_axis_1e-16_ohm_m2": 21.7}, "structure": {"cell": {"a": 11.594, "b": 3.719, "c": 8.683, "beta": 115.75}, "sites": [["Mn", "4i", 0.0798, 0, 0.7416], ["Pd", "2a", 0, 0, 0], ["Zn", "2d", 0, 0.5, 0.5], ["Zn", "4i", 0.1671, 0, 0.5023], ["Zn", "4i", 0.2465, 0, 0.2453], ["Zn", "4i", 0.3337, 0, 0.0059], ["Zn", "4i", 0.4157, 0, 0.7519]], "relaxed_in": "r²SCAN", "starting_structure": "a calculated one from the Alexandria database"}, "ground_state": {"method": "r²SCAN", "program": "dft", "energy_above_hull_meV_per_atom": 49, "magnetic_order": "antiferromagnetic"}, "notes_on_the_results": {"notes": ["The plasma frequency is 5.51 eV along b, 4.48 at 8° from the normal to the bc plane and 3.46 at 8° from c, with a root mean square of 4.56. On their own k-mesh, these sums have 0.36 states per eV and atom at the Fermi level.", "The resistivity times λ is 9.96 × 10⁻¹⁶ Ω m² along b, 15.1 at 11° from a and 21.7 at 11° from the normal to the ab plane, with a harmonic mean of 14.1."]}, "run_times": {"this_property": ["r²SCAN single point with band energies, 10 runs (12 atoms, 525 k-points, spin-polarised): from 57 s (bands at 124 k-points) to 91 s (bands at 454 k-points) on 16 vCPUs, summing to 13 min.", "BoltzTraP2, band interpolation and Boltzmann transport, 4 runs (12 atoms, 16 bands): from 13 s (124 irreducible k-points) to 37 s (2,378 irreducible k-points) on 4 vCPUs (AMD EPYC), summing to 81 s.", "Together these used 3.7 vCPU-hours."]}}